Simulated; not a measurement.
{"formula": "Gd2Au", "space_group": "Pnma", "property": "Mössbauer parameters", "of": {"nucleus": "197Au"}, "method": {"name": "r²SCAN", "program": "dft", "known_error": "Those of linear gold(I) were 11 to 38% too small, and those of square-planar gold(III) up to 1.9 mm/s off, most of all where the measured one is near zero. These runs use the DFT code's usual PAW data, as the ground state did."}, "notes": ["The hyperfine field rests on the calculated magnetic order, leaves out its orbital and dipolar parts, which can be as large, and isn't given as a value. It has hardly been tested at this nucleus, and may be several times off.", "Spin–orbit coupling is left out, which can move the gradients at and beside Gd and Au. In our tests it moved some heavy elements' by next to nothing, and Bi's in Bi₂Se₃ by over half.", "The gradients are those of the magnetic state, whose order, uneven filling of the orbitals or slight distortion can give a site a gradient or an asymmetry that the structure's symmetry forbids.", "The line was fitted to shifts from −1.47 to +2.45 mm/s, so one outside that range may be further off.", "The remaining notes are on the crystal's structure and ground state.", "r²SCAN can choose the wrong magnetic order in a metal."], "caution": "The crystal's structure or ground state is in some doubt; see the notes after the results.", "structure": {"cell": {"a": 7.187, "b": 4.973, "c": 9.087}, "sites": [["Gd", "4c", 0.0127, 0.25, 0.1744], ["Gd", "4c", 0.1464, 0.25, 0.5828], ["Au", "4c", 0.2385, 0.25, 0.9002]], "relaxed_in": "r²SCAN", "starting_structure": "a calculated one from the Open Quantum Materials Database"}, "values": {"sites": {"Au": {"isomer_shift_mm_per_s": null, "quadrupole_splitting_mm_per_s": -1.65, "Vzz_1e21_V_per_m2": -15.0, "asymmetry": 0.48, "Vzz_axis": "at 86° to its shortest bond (to Gd)", "contact_hyperfine_field_T": null}}}, "ground_state": {"method": "r²SCAN", "program": "dft", "energy_above_hull_meV_per_atom": 0, "magnetic_order": "antiferromagnetic"}, "notes_on_the_results": {"notes": ["The parameters are for atoms at rest. Velocities are for the γ ray of 77.3 keV. The splitting has the sign of eQVzz, for the ground level's tabulated quadrupole moment Q of +547 mb (Stone, IAEA, INDC(NDS)-0833, 2021).", "At Au the isomer shift comes out as +6.52 mm/s.", "At Au the calculation gives a contact hyperfine field of size 13.0 T.", "By Löwdin's projections in the DFT code, Au's d orbitals hold 9.50 electrons, and dxy + dx²−y² − (dxz + dyz)/2 − dz² is 0.00, with z along the axis of Vzz. These counts move charge from anions to cations, so they compare only between sites with like neighbours, and to about 0.03 electron. A positive imbalance makes Vzz more positive, but uneven p orbitals, which aren't counted, often outweigh it.", "The isomer shift is against a source in Pt, from the density at the nucleus by a straight line that is fitted to the measured shifts of 12 sites. It misses those by nearly a fifth of their range, so the shift isn't given as a value.", "The remaining notes are on the crystal's structure and ground state.", "In its magnetic order, a distortion strains the crystal by up to 0.3% and shifts atoms by up to 0.05 Å, which is averaged out in the structure that is given."]}, "run_times": {"this_property": ["r²SCAN single point with electric field gradients (24 atoms, 300 k-points, spin-polarised): 9.6 min on 16 vCPUs (Intel Xeon).", "r²SCAN single point with electric field gradients on a coarser k-mesh as a check (24 atoms, 144 k-points, spin-polarised): 6.3 min on 16 vCPUs (Intel Xeon).", "r²SCAN single point (24 atoms, 144 k-points, spin-polarised): 7.2 min on 16 vCPUs (AMD EPYC).", "Together these used 6.2 vCPU-hours."]}}